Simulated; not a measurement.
{"formula": "KCrO3Cl", "space_group": "P2_1/c", "property": "band gap under pressure", "method": {"name": "r²SCAN, from cells of slightly less and more volume with the shape and atoms relaxed, at 0 K", "program": "dft", "known_error": "In our tests of r²SCAN on nine mostly stiff crystals without moments, the gap's dE/d ln V was on average 1.0 eV from the measured one and its dE/dP 7 meV per GPa, though a soft crystal's error per GPa can be many times that."}, "notes": ["The remaining notes are on the crystal's structure and ground state.", "In a chromate or an alkali metal's vanadate, the gap in r²SCAN can be too wide, as four were by 15 to 23% in our tests."], "caution": "Some of these results are doubtful; see the notes after them.", "values": {"gap_slope_with_pressure_meV_per_GPa": -27.9, "gap_slope_with_log_volume_eV": 0.42, "least_direct_gap_slope_with_log_volume_eV": 0.49, "hydrostatic_bulk_modulus_GPa": 14.9}, "structure": {"cell": {"a": 8.099, "b": 7.273, "c": 7.732, "beta": 93.12}, "sites": [["K", "4e", 0.1737, 0.1433, 0.141], ["Cr", "4e", 0.2214, 0.623, 0.1368], ["Cl", "4e", 0.4485, 0.7193, 0.6533], ["O", "4e", 0.0709, 0.7336, 0.619], ["O", "4e", 0.2089, 0.5026, 0.3087], ["O", "4e", 0.2213, 0.0105, 0.4726]], "relaxed_in": "r²SCAN", "starting_structure": "a measured one from the Crystallography Open Database"}, "ground_state": {"method": "r²SCAN", "program": "dft", "energy_above_hull_meV_per_atom": 9, "band_gap_eV": 3.1, "magnetic_order": "none"}, "notes_on_the_results": {"notes": ["With 2% less and more volume (steps of 0.02 in ln V), and the shape and atoms relaxed, the pressure changes by +0.33 and −0.27 GPa, which is a bulk modulus of 14.9 GPa. Each 1% of volume changes a by 0.62%, b by 0.15% and c by 0.27%, and the angles too.", "The r²SCAN gap changes by −9 meV when squeezed and by +8 meV when stretched, so dE/d ln V is 0.42 eV and dE/dP is −27.9 meV per GPa.", "The least direct gap changes by −10 meV when squeezed and by +9 meV when stretched, so its dE/d ln V is 0.49 eV and its dE/dP is −32.7 meV per GPa.", "A slope of under 1 eV in the volume is within the method's error, so even its sign is unsure."]}, "run_times": {"this_property": ["r²SCAN relaxation in a fixed cell, 7 runs (24 atoms, 90 k-points): from 13 s (3 steps) to 38 s (5 steps) on 16 vCPUs (AMD EPYC), summing to 2.7 min.", "r²SCAN single point with band energies, 3 runs (24 atoms, 24 k-points, bands at 35 k-points): 10 to 13 s each on 16 vCPUs (AMD EPYC), summing to 35 s.", "Together these used 53 vCPU-minutes."]}}